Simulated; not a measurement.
{"formula": "Ba3Pt2Sn7", "space_group": "Cmmm", "property": "optical response and colour of a metal", "method": {"name": "r²SCAN", "program": "dft", "known_error": "In our tests on 21 metals, its reflectance near 633 nm missed the measured one by 4 percentage points in the median, but by 19 to 28 in copper, TiN and AuAl₂, and in an earlier test by 38 in VN."}, "notes": ["The spectrum is that of independent particles, without local fields or spin–orbit coupling. The free electrons' damping isn't calculated, but taken as 0.1 eV. The transitions between bands are smeared by 0.1 eV, and their lifetimes, which would smooth peaks and dips, are left out.", "A reflectance is a flat surface's at normal incidence, and the colour is that of its mirror reflection in daylight. They and ε are means over polarisations. The film is free-standing and has that mean ε, and the sunlight is AM1.5G. The sphere is far smaller than the wavelength, and a value for a range is a mean over photon energy. The dip is the lowest clear local minimum from 390 to 750 nm, and its place is only rough.", "The lowest plasmon is taken as the first energy at which ε₁ rises through zero with an ε₂ under 2, or under 5 if that zero is sharp. The strongest peak of energy loss can lie far higher. Over 8 eV ε₁ often grazes zero, so the plasmon can be many eV wide, and another zero could have counted. Its energy hasn't been tested against measurement."], "structure": {"cell": {"a": 4.818, "b": 29.121, "c": 4.918}, "sites": [["Ba", "2a", 0, 0, 0], ["Ba", "4j", 0, 0.3187, 0.5], ["Pt", "4i", 0, 0.129, 0], ["Sn", "2c", 0.5, 0, 0.5], ["Sn", "4i", 0, 0.2206, 0], ["Sn", "4i", 0, 0.4135, 0], ["Sn", "4j", 0, 0.0863, 0.5]], "relaxed_in": "r²SCAN", "starting_structure": "a guess, made by putting other elements into a known structure and scaling its cell"}, "values": {"unscreened_plasma_energy_of_free_electrons_eV": 3.76, "least_unscreened_plasma_energy_over_polarisations_eV": 2.58, "polarisation_of_plasmon_and_onset": "along c", "lowest_plasmon_eV": 11.71, "interband_onset_eV": null, "reflectance_percent": {"450 nm": 46, "550 nm": 53, "633 nm": 58, "650 nm": 58}, "permittivity_at_633_nm": {"ε1": -4.9, "ε2": 17}, "dip_in_reflectance": {"wavelength_nm": 440, "reflectance_percent": 46}, "interband_ε2": {"0.5 eV": 53, "0.75 eV": 35, "1 eV": 33, "1.25 eV": 27, "1.5 eV": 25, "2 eV": 17, "3 eV": 13, "5 eV": 5.7}, "plasmonic_quality_−ε1/ε2_at_633_nm": 0.29, "colour_CIELAB": {"L*": 78, "a*": 3, "b*": 7, "C*": 7}, "sunlight_absorbed_by_an_opaque_piece_percent": 41, "daylight_through_a_10_nm_film_percent": 31, "width_of_hyperbolic_range_eV": 0.0, "absorption_of_a_small_sphere_in_water_um2_per_um3": {"400 to 700 nm": 20, "700 to 1350 nm": 5.7}, "mean_interband_ε2_from_800_to_2500_nm": 33}, "ground_state": {"method": "r²SCAN", "program": "dft", "energy_above_hull_meV_per_atom": 87, "magnetic_order": "none"}, "notes_on_the_results": {"notes": ["The free electrons' plasma energy is 3.76 eV (4.2 along a, 2.6 along b and 4.3 along c). The plasmon is given for light polarised along c, where the crystal conducts best. That polarisation's ε₁ first rises through zero at 3.32 eV, but with an ε₂ of 8.6 that is too damped to count as a plasmon. The lowest zero that is sharp, or has little loss, is the plasmon at 11.71 eV.", "For light polarised along c, the ε₂ of the transitions between bands is already over 1 at 0.3 eV, the lowest energy that is looked at, so no onset is given. A clear window, in which it stays under 1 just above the plasmon, is looked for only where the plasmon lies under 5 eV.", "At 633 nm, depending on the polarisation, it reflects 55% along a, 59% along b and 58% along c, a contrast of 4 points.", "The absorption of a small sphere of it in water has no strong, clear peak between 0.5 and 5 eV, but rises to 89 μm² per μm³ by 5 eV. The sphere's plasmon needs ε₁ near −3.5 and a small ε₂.", "From 0.50 eV to 1.06 eV, ε₁ is negative for one polarisation and positive for another, and that is the widest of several such stretches. But to count as hyperbolic it has to be larger in size than ε₂ in both, and no such range is 0.05 eV wide. Within that stretch it comes nearest at 0.84 eV, where ε is −16 + 40i along a, 11 + 45i along b and −20 + 25i along c."]}, "run_times": {"this_property": ["r²SCAN single point with independent-particle optics (12 atoms, 243 k-points, 203 bands, k·p interpolation between the k-points): 3.8 min on 4 vCPUs (AMD EPYC)."]}}